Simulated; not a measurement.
{"material": "Fm-3m Co₂MnSn(111) on P6₃/mmc C(0001)", "family": "joints between two conductors", "design": {"substrate": "C P6_3/mmc", "film": "Co2MnSn", "fit": 1}, "method": "One abrupt interface between two stoichiometric slabs in vacuum, at 0 K, with the film strained to the substrate. Indices are on the axes of each space group's standard setting. Each crystal was relaxed beforehand in r²SCAN+rVV10 in VASP. The learned potential PET-MAD ranked its faces and endings, and with D3 chose the arrangement, and but for magnetic metals and some other magnets set the film's thinning and inner displacements and each slab's far face, which DFT holds as they are. r²SCAN+rVV10 in our DFT code (PAW, 480 eV, dipole correction) relaxed up to 6 Å on each side of the interface, and the same atoms of each slab alone, for up to three pairs of endings. The values are those of the pair with the highest work of separation less the cost of its two cuts, which is the potential's less what the bare slabs gain in DFT.", "check_against_measurements": {"summary": "The works were compared with published values for 30 pairs. The 6 pairs of solid elements, whose values rest on estimated surface energies, were 0.27 J/m² off (root mean square), but the 24 of a metal on a carbide, nitride or boride, mostly measured as liquid drops and then raised by 28% (the median by which the solid metals' calculated surface energies exceed their liquids' measured surface tensions), were 1.3 J/m² too high on average, and their differences hardly beat predicting none (1.15 against 1.26 J/m²). The work functions of 41 faces, nearly all of elements, were 0.31 eV off, and 0.11 eV too low on average. Works between other compounds, and the distance, are unchecked. About a fifth of the library was added after this comparison: most of its magnets, ordered alloys and semimetals, every crystal of over 24 atoms, and those with Pr, Nd or a noble gas.", "properties": {"work of separation": {"bar": "missed, with an error in a change of 1.18 J/m², against a bar of 0.45 and 1.44 for predicting no change", "least_change_taken_as_resolved": "1.45 J/m²"}, "contact potential": {"bar": "missed, with an error in a change of 0.41 eV, against a bar of 0.30 and 0.82 for predicting no change", "least_change_taken_as_resolved": "0.45 eV"}}}, "warnings": ["r²SCAN often makes a magnetic metal's moments too large, as it may Co₂MnSn's.", "Nothing tests how far the two crystals would react in time, or whether this interface could be grown. Other faces, endings or oxygen contents can give very different values."], "caution": "Some of these results are doubtful; see the notes after them.", "substrate": {"formula": "C", "space_group": "P6_3/mmc", "lattice_lengths_A": [2.456, 2.456, 6.64], "face": "(0001)", "cells_in_the_ending": 1, "outer_planes_before_relaxing": "C₂, C₂ at 3.3 Å", "bare_work_function_eV": 4.29}, "film": {"formula": "Co2MnSn", "space_group": "Fm-3m", "lattice_lengths_A": [5.935, 5.935, 5.935], "face": "(111)", "cells_in_the_ending": 1, "outer_planes_before_relaxing": "Co, Mn at 0.9 Å, Co at 1.7 Å, Sn at 2.6 Å", "on_the_relaxed_bare_face": "each element's outermost atom lies at a depth of 0.0 Å for Co, 0.9 Å for Mn and 2.6 Å for Sn", "note": "The lattice lengths are the unstrained crystal's, and the bare levels the strained film's.", "bare_work_function_eV": 4.02}, "fit": "1 cell of Co₂MnSn(111) on 3 of C(0001), with [1-10] along [1-100], in 15.7 Å² and 40 atoms; the film is strained by +1.4% and +1.4% in the plane and −1.5% along its normal", "values": {"work_of_separation_J_per_m2": 1.22, "shortest_distance_across_A": 2.19, "contact_potential_eV": -0.26}, "standard_errors": {"contact_potential_eV": 0.12}, "definitions": {"work_of_separation_J_per_m2": "The energy to part the interface into two relaxed slabs, with the film still strained.", "shortest_distance_across_A": "The shortest distance between an atom of the substrate and one of the film.", "contact_potential_eV": "The film's work function less the substrate's, on the bare faces that join.", "standard_errors": "Rough allowances for tied endings, a field in a slab, charge in r²SCAN's bands or a semimetal's gap on the k-mesh. They aren't statistical, and leave out the method's own error."}, "search": ["the learned potential PET-MAD, with D3's dispersion, relaxed 32 placings of 2 pairs of endings, and has a work of separation of 0.93 J/m² for this one", "C ends, before relaxing and in one cell of its face, in C₂, C₂ at 3.3 Å", "Co₂MnSn ends, before relaxing and in one cell of its face, in Co, Mn at 0.9 Å, Co at 1.7 Å, Sn at 2.6 Å", "the potential has no spin, and was given Ni in place of Co and Cr in place of Mn", "in the search, magnetic Co₂MnSn kept its bulk's structure throughout"], "other_endings": ["in the same DFT with Co₂MnSn ending in Sn, Co at 0.9 Å, Mn at 1.7 Å, Co at 2.6 Å, which ranks 0.94 J/m² behind: contact potential +0.51 eV and work of separation 0.36 J/m², with a bare work function of 4.80 eV for Co₂MnSn and Sn–C nearest across (its joined cell's furthest atom, of C, moved 0.16 Å)"], "bonding": "shortest distance across 2.19 Å (Co–C, the film's atom first); contacts within 1.17 times their covalent radii and 0.7 Å of both atoms' shortest: Co–C 38.3 per nm² at 2.19–2.20 Å", "magnetism": ["bulk Co₂MnSn is ferromagnetic, with 1.0 µB on Co and 3.4 µB on Mn and 5.2 µB for each formula unit, which came lowest from 10 collinear starts in VASP's r²SCAN before it was relaxed, by 96 meV for each magnetic atom; longer and non-collinear orders weren't tried, and the real crystal's may differ", "in our DFT code's spheres, which differ from VASP's, its magnetic atoms nearest the interface have 1.2 µB on Co, against 2.0 µB on Co at the bare face; inside the slab they have 3.4 µB on Mn and 1.0 µB on Co", "with spins started as in the bulk, the joined cell has 22.2 µB, and its parts 23.0"], "moments_of_the_structures_atoms_bohr_magnetons": [-0.0, 0.0, 0.0, 0.0, -0.0, 0.0, -0.0, -0.0, -0.0, 0.0, 0.0, -0.0, -0.0, 0.0, -0.0, -0.0, -0.0, 0.0, 0.0, -0.0, -0.0, 0.0, -0.0, -0.0, -0.07, 1.33, 3.49, 1.17, -0.05, 1.13, 3.4, 1.02, -0.05, 1.07, 3.43, 1.17, -0.05, 1.42, 3.6, 1.23], "structure": {"cell_A": [[0.0, 4.254, 0.0], [-3.684, -2.127, 0.0], [0.0, 0.0, 38.4]], "symbols": "C C C C C C C C C C C C C C C C C C C C C C C C Sn Co Mn Co Sn Co Mn Co Sn Co Mn Co Sn Co Mn Co", "substrate_atoms": 24, "positions_from_the_learned_potential_A": [[-2.48, -0.0, 6.69], [-2.48, 1.41, 6.69], [-2.46, -0.0, 10.19], [-1.23, 0.71, 10.19], [-2.4, -0.01, 13.67], [-2.4, 1.41, 13.67], [-2.29, 0.03, 17.06], [-1.07, 0.74, 17.06], [-0.02, -0.0, 6.69], [-0.02, 1.41, 6.69], [-0.01, -0.0, 10.19], [-2.46, -1.42, 10.19], [-3.63, 2.12, 13.67], [-3.63, -0.72, 13.67], [-3.52, 2.14, 17.11], [-2.28, 2.86, 17.1], [-1.25, 2.12, 6.69], [-1.25, -0.71, 6.69], [-1.23, 2.12, 10.19], [-0.01, 2.83, 10.19], [-1.17, 2.12, 13.67], [-1.17, 3.54, 13.67], [-1.05, 2.15, 17.03], [-3.52, 0.72, 17.03], [-2.89, 2.53, 31.71], [-0.44, 2.53, 30.87], [-1.67, 0.4, 30.02], [-2.89, 2.53, 29.18], [-0.44, 2.53, 28.34], [-1.67, 0.4, 27.49], [-2.89, 2.53, 26.65], [-0.44, 2.53, 25.8], [-1.67, 0.4, 24.96], [-2.89, 2.53, 24.12], [-0.44, 2.53, 23.27], [-1.67, 0.4, 22.43], [-2.89, 2.53, 21.58], [-0.44, 2.53, 20.74], [-1.67, 0.4, 19.9], [-2.89, 2.53, 19.05]], "relaxed_positions_A": [[-2.48, -0.0, 6.69], [-2.48, 1.41, 6.69], [-2.46, -0.0, 10.19], [-1.23, 0.71, 10.19], [-2.41, -0.01, 13.57], [-2.41, 1.41, 13.56], [-2.24, -0.53, 16.9], [-1.01, 0.18, 16.89], [-0.02, -0.0, 6.69], [-0.02, 1.41, 6.69], [-0.01, -0.0, 10.19], [-2.46, -1.42, 10.19], [-3.64, 2.12, 13.56], [-3.64, -0.72, 13.56], [-3.46, 1.6, 16.89], [-2.24, 2.31, 16.9], [-1.25, 2.12, 6.69], [-1.25, -0.71, 6.69], [-1.23, 2.12, 10.19], [-0.01, 2.83, 10.19], [-1.19, 2.12, 13.57], [-1.18, 3.54, 13.56], [-1.0, 1.6, 16.9], [-3.46, 0.18, 16.9], [-3.43, 3.03, 31.34], [-0.97, 3.03, 30.5], [-2.2, 0.9, 29.65], [-3.43, 3.03, 28.81], [-0.97, 3.03, 27.96], [-2.2, 0.9, 27.12], [-3.43, 3.03, 26.28], [-0.97, 3.03, 25.43], [-2.2, 0.9, 24.59], [-3.43, 3.03, 23.73], [-0.98, 3.02, 22.87], [-2.21, 0.89, 22.05], [-3.44, 3.02, 21.16], [-0.99, 3.02, 20.27], [-2.22, 0.89, 19.59], [-3.46, 3.02, 18.58]], "largest_force_eV_per_A": 0.045}, "notes_on_the_results": {"warnings": ["C has few states at its Fermi level, which its faces, strain or doping can therefore move, and it's calculated without spin–orbit coupling. On this k-mesh its slab shows a gap of 0.24 eV, within which that level is unsure, and the standard errors allow half of it."]}, "run_times": ["structure search with the learned potential PET-MAD and D3 (40 atoms): 158 s on 16 vCPUs (AMD EPYC).", "r²SCAN+rVV10 relaxation of a slab in our DFT code, 6 runs (16 to 40 atoms): 32 to 631 s each on 16 vCPUs (Intel Xeon).", "r²SCAN+rVV10 single point of a slab in our DFT code, 2 runs (40 atoms): 237 to 351 s each on 60 vCPUs (AMD EPYC).", "r²SCAN+rVV10 single point of a slab in our DFT code, 3 runs (16 to 24 atoms): 51 to 329 s each on 16 vCPUs (Intel Xeon)."]}